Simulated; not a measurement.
{"formula": "Sr3PtI3", "space_group": "P2_1/m", "property": "orbital make-up of the electronic states", "method": {"name": "r²SCAN+rVV10, with Löwdin's projections of the states", "program": "our DFT code", "known_error": "In our tests on 61 crystals, our DFT code and VASP agreed within 0.05 eV on a centre and 1 point on a share nine times in ten, but another choice of orbitals often changes a share by 10 to 60% of itself, and typically moves a centre by 0.1 eV, or by 0.3 for an early metal's d and 0.7 for a metal's p."}, "notes": ["Our DFT code projects the states on free atoms' orbitals, made orthogonal by Löwdin's method, and our own script averages over energy, so counts and shares are approximate.", "A shell's centre is the mean energy of the middle 80% of its filled states, over all its element's atoms, and its marks are the means around their 10% and 90% points. Its count includes its share of the bonds, so a formally empty shell has one too.", "Energies are from the Fermi level, and states are counted down to −12 eV, or −17 for I 5p. A shell may have gaps between its marks, so its centre is a mean and needn't be a level. Weight in a distant band can pull a mark far out, and the centre too.", "Densities of states are of both spins, and are converged to about 5%, except beside narrow peaks and in dips. Those at the Fermi level are averaged over about 0.1 eV, so beside a steep edge they take in its tail.", "The rest of the states lies in shells that aren't named, such as most elements' outer s, or in no orbital, as between the atoms. Most metals' empty p shells aren't projected on, so their neighbours' counts and shares take in part of that weight.", "The empty d shell of Sr is projected on for the shares, and not for the counts.", "The d shell of Sr is wide enough to take in part of the neighbours' states, so its weight at the Fermi level can be too high.", "These states are calculated without spin–orbit coupling, which would split I 5p and Pt 5d.", "The remaining notes are on the crystal's structure and ground state.", "Without a U, r²SCAN+rVV10 can turn an insulating oxide or halide with moments into a metal."], "caution": "The crystal's structure or ground state is in some doubt; see the notes after the results.", "values": {"filled_shells": {"Pt 5d": {"electrons_per_atom": 9.6, "centre_eV": -2.93, "lower_mark_eV": -3.2, "upper_mark_eV": -2.7}, "I 5p": {"electrons_per_atom": 5.7, "centre_eV": -4.3, "lower_mark_eV": -5.2, "upper_mark_eV": -3.5}}, "states_at_the_fermi_level_per_eV_per_atom": 0.32, "mean_states_per_eV_per_atom_in_ranges_from_the_fermi_level": {"−1.5 to 0 eV": 0.095, "−0.3 to 0 eV": 0.29, "0 to 0.3 eV": 0.3, "0 to 1.5 eV": 0.4}, "shares_at_the_fermi_level_percent": {"Sr 4d": 61, "I 5p": 7, "Pt 5d": 1, "the rest": 31}, "states_at_the_fermi_level_per_eV_per_atom_of_its_element": {"Sr 4d": 0.45, "Pt 5d": 0.029, "I 5p": 0.053}}, "structure": {"cell": {"a": 9.284, "b": 4.505, "c": 12.834, "beta": 92.85}, "sites": [["Sr", "2e", 0.1012, 0.25, 0.3886], ["Sr", "2e", 0.1351, 0.25, 0.8598], ["Sr", "2e", 0.6645, 0.25, 0.3699], ["Pt", "2e", 0.1192, 0.25, 0.6255], ["I", "2e", 0.1278, 0.25, 0.1238], ["I", "2e", 0.6139, 0.25, 0.6301], ["I", "2e", 0.6136, 0.25, 0.116]], "relaxed_in": "r²SCAN+rVV10", "starting_structure": "a calculated one from the Alexandria database"}, "ground_state": {"method": "r²SCAN+rVV10", "program": "our DFT code", "energy_above_hull_meV_per_atom": 26, "magnetic_order": "ferromagnetic", "kind_of_order_is_decided_in_this_method": false}, "notes_on_the_results": {"notes": ["Within 1.5 eV of the Fermi level the density of states, per eV and atom and averaged over about 0.1 eV, is highest (0.59) at +0.80 eV. Unaveraged, it is under 0.002, as in a gap or a very light band, from about −2.59 to −0.69 eV.", "The remaining notes are on the crystal's structure and ground state.", "The magnetic order is undecided, since a rougher run with opposed spins, which are slight within the atomic spheres, ended near or below parallel spins and wasn't followed up. DFT often gives a metal weak moments that the real one lacks, so this one's may not be real."]}, "run_times": {"this_property": ["Our DFT code, r²SCAN+rVV10 single point with density of states, 2 runs (14 atoms, 96 k-points, 525-point k-mesh for the density of states, spin-polarised): 5.7 to 5.9 min each on 16 vCPUs (Intel Xeon).", "Of these, the runs added for the analysis of the shells (methods run: r²SCAN+rVV10) used 95 vCPU-minutes.", "Of these, the runs added for the analysis of the Fermi level (methods run: r²SCAN+rVV10) used 91 vCPU-minutes.", "A calculation may also rest on runs that weren't added for it."]}}